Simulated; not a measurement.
{"formula": "AgZnCo2F8", "space_group": "Cmmm", "property": "a calculation that gave no result", "of": {"calculation": "magnetocrystalline anisotropy", "settings": {"functional": "r2SCAN", "self-consistent": false}}, "method": {"name": "magnetocrystalline anisotropy, for the crystal as relaxed in r²SCAN+U (U = 2.3 eV on Co)", "program": "dft"}, "notes": ["The remaining notes are on the crystal's structure and ground state.", "r²SCAN+U can choose the wrong magnetic order, or give one to a crystal that really has none."], "caution": "The crystal's structure or ground state is in some doubt; see the notes after the results.", "structure": {"cell": {"a": 6.71, "b": 6.651, "c": 6.611}, "sites": [["Ag", "2a", 0, 0, 0], ["Zn", "2d", 0, 0, 0.5], ["Co", "4l", 0, 0.5, 0.2594], ["F", "4i", 0, 0.3155, 0], ["F", "4j", 0, 0.3037, 0.5], ["F", "8o", 0.206, 0, 0.2743]], "relaxed_in": "r²SCAN+U (U = 2.3 eV on Co)", "starting_structure": "a calculated one from the Alexandria database"}, "ground_state": {"method": "r²SCAN+U", "program": "dft", "energy_above_hull_meV_per_atom": 30, "magnetic_order": "antiferromagnetic"}, "notes_on_the_results": {"notes": ["The anisotropy is not settled, since the spins' response to spin–orbit coupling comes out unstable. An unstable response may be the method's fault, or the calculated collinear order may be no minimum.", "The remaining notes are on the crystal's structure and ground state.", "In its magnetic order, a distortion shifts atoms by up to 0.01 Å, which is averaged out in the structure that is given.", "The crystal has moments on Ag, which has no U, and in our tests on such compounds the gap in r²SCAN+U was typically a third of HSE06's."]}, "run_times": {"this_calculation": ["r²SCAN single point with force-theorem magnetic anisotropy, stopped by an error, 3 runs (24 atoms, 64 k-points, spin-polarised): 1.9 to 2.9 min each on 16 vCPUs (AMD EPYC), summing to 6.6 min."]}}